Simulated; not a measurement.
{"formula": "C18H10Cl2", "space_group": "P-1", "property": "Bader charges", "method": {"name": "r²SCAN+rVV10, with Bader's analysis of the density", "program": "our DFT code", "known_error": "In our tests on over 100 crystals, our DFT code's and VASP's mean charges of an element differed by 0.01 e in the median, and by about 0.3 e at most, in perchlorates, where our DFT code's match a calculation with all the electrons."}, "notes": ["Sites are numbered by element in the order of the structure's list, and are given only where an element's atoms differ by 0.05 e or more.", "A Bader charge is not an oxidation state: in a salt it's usually smaller, and in an alloy it also counts how the atoms share the space.", "Our own script averages the atoms' charges, and gives any maximum of the density on a bond between two like atoms of a non-metal or metalloid to those atoms."], "caution": "The crystal's structure or ground state is in some doubt; see the notes after the results.", "structure": {"cell": {"a": 3.744, "b": 8.532, "c": 19.416, "alpha": 92.75, "beta": 91.16, "gamma": 99.72}, "sites": [["C", "2i", -0.0083, 0.4952, 0.404], ["C", "2i", 0.0286, 0.4349, 0.021], ["C", "2i", 0.0365, 0.4487, 0.5271], ["C", "2i", 0.0853, 0.3477, 0.3859], ["C", "2i", 0.0993, 0.722, 0.0034], ["C", "2i", 0.1187, 0.2908, 0.3167], ["C", "2i", 0.1302, 0.3002, 0.5094], ["C", "2i", 0.1546, 0.2481, 0.4411], ["C", "2i", 0.2114, 0.474, 0.0854], ["C", "2i", 0.2145, 0.1456, 0.3027], ["C", "2i", 0.2496, 0.0967, 0.4237], ["C", "2i", 0.2787, 0.7567, 0.0669], ["C", "2i", 0.2799, 0.0465, 0.3567], ["C", "2i", 0.337, 0.6298, 0.1102], ["C", "2i", 0.3606, 0.1742, 0.804], ["C", "2i", 0.4111, 0.9167, 0.0907], ["C", "2i", 0.4112, 0.0494, 0.847], ["C", "2i", 0.4816, 0.3295, 0.8246], ["H", "2i", 0.0594, 0.8191, 0.9718], ["H", "2i", 0.0676, 0.3648, 0.2751], ["H", "2i", 0.1875, 0.2241, 0.5498], ["H", "2i", 0.2205, 0.1451, 0.7544], ["H", "2i", 0.2416, 0.1045, 0.2497], ["H", "2i", 0.2975, 0.022, 0.4653], ["H", "2i", 0.3063, 0.927, 0.8302], ["H", "2i", 0.3555, 0.9314, 0.3443], ["H", "2i", 0.3662, 1.0117, 0.058], ["H", "2i", 0.4395, 0.424, 0.7917], ["Cl", "2i", 0.0929, 0.383, 0.6614], ["Cl", "2i", 0.2863, 0.3193, 0.1358]], "relaxed_in": "r²SCAN+rVV10", "starting_structure": "a measured one from the Crystallography Open Database"}, "values": {"mean_charges_e": {"C": 0.0, "H": 0.06, "Cl": -0.25}, "charges_of_unlike_sites_e": {"C1": 0.05, "C2": 0.03, "C3": 0.03, "C4": 0.03, "C5": -0.01, "C6": -0.02, "C7": -0.02, "C8": 0.0, "C9": 0.05, "C10": -0.04, "C11": -0.04, "C12": 0.0, "C13": -0.03, "C14": 0.03, "C15": -0.03, "C16": -0.04, "C17": -0.04, "C18": -0.02}, "mean_basin_volumes_Å3": {"C": 10.2, "H": 6.5, "Cl": 28.1}}, "ground_state": {"method": "r²SCAN+rVV10", "program": "our DFT code", "energy_above_hull_meV_per_atom": 172, "magnetic_order": "none"}, "notes_on_the_results": {"notes": ["The remaining notes are on the crystal's structure and ground state.", "Its volume ends 6% smaller than in the measured structure from which it began. The calculation leaves out thermal and zero-point expansion.", "In our tests on crystals of molecules, so narrow a gap in r²SCAN+rVV10 was typically 25 to 40% narrower than HSE06's, which may itself be too narrow."]}, "run_times": {"this_property": ["Our DFT code, r²SCAN+rVV10 single point with Bader charges (60 atoms, 72 k-points): 50 s on 16 vCPUs (Intel Xeon)."]}}